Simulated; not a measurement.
{"formula": "ScPd3Au4", "space_group": "Immm", "property": "Mössbauer parameters", "of": {"nucleus": "197Au"}, "method": {"name": "r²SCAN", "program": "dft", "known_error": "Those of linear gold(I) were 11 to 38% too small, and those of square-planar gold(III) up to 1.9 mm/s off, most of all where the measured one is near zero."}, "notes": ["Spin–orbit coupling is left out, which can move the gradients at and beside Au. In our tests it moved some heavy elements' by next to nothing, and Bi's in Bi₂Se₃ by over half."], "caution": "Some of these results are doubtful; see the notes after them.", "values": {"sites": {"Au1": {"isomer_shift_mm_per_s": null, "quadrupole_splitting_mm_per_s": 0.09, "Vzz_1e21_V_per_m2": 0.83, "asymmetry": 0.13, "Vzz_axis": "along c"}, "Au2": {"isomer_shift_mm_per_s": null, "quadrupole_splitting_mm_per_s": -1.14, "Vzz_1e21_V_per_m2": -10.7, "asymmetry": 0.13, "Vzz_axis": "along a"}}}, "structure": {"cell": {"a": 3.945, "b": 4.076, "c": 16.541}, "sites": [["Sc", "2a", 0, 0, 0], ["Pd", "2c", 0.5, 0.5, 0], ["Pd", "4j", 0.5, 0, 0.1209], ["Au", "4i", 0, 0, 0.2534], ["Au", "4j", 0.5, 0, 0.3784]], "relaxed_in": "r²SCAN", "starting_structure": "a guess, made by putting other elements into another crystal's structure, and relaxing or resizing it with learned potentials"}, "ground_state": {"method": "r²SCAN", "program": "dft", "energy_above_hull_meV_per_atom": 6, "magnetic_order": "none"}, "notes_on_the_results": {"notes": ["The parameters are for atoms at rest. Velocities are for the γ ray of 77.3 keV. The splitting has the sign of eQVzz, for the ground level's tabulated quadrupole moment Q of +547 mb (Stone, IAEA, INDC(NDS)-0833, 2021). A site's number counts its element's sites in the structure's order.", "At Au1 the isomer shift comes out as +0.15 mm/s.", "At Au1, a coarser mesh of k-points changes the quadrupole splitting by 0.01 mm/s.", "At Au2 the isomer shift comes out as +1.89 mm/s.", "By Löwdin's projections in the DFT code, Au1's d orbitals hold 9.77 electrons, and dxy + dx²−y² − (dxz + dyz)/2 − dz² is −0.01, with z along the axis of Vzz; Au2's d orbitals hold 9.69 electrons, and dxy + dx²−y² − (dxz + dyz)/2 − dz² is −0.02, with z along the axis of Vzz. These counts move charge from anions to cations, so they compare only between sites with like neighbours, and to about 0.03 electron. A positive imbalance makes Vzz more positive, but uneven p orbitals, which aren't counted, often outweigh it.", "The isomer shift is against a source in Pt, from the density at the nucleus by a straight line that is fitted to the measured shifts of 12 sites. It misses those by nearly a fifth of their range, so the shift isn't given as a value."]}, "run_times": {"this_property": ["r²SCAN single point with electric field gradients (8 atoms, 3,087 k-points): 3.3 min on 4 vCPUs (Intel Xeon).", "r²SCAN single point with electric field gradients on a coarser k-mesh as a check (8 atoms, 1,600 k-points): 2.1 min on 4 vCPUs (Intel Xeon).", "r²SCAN single point (8 atoms, 675 k-points): 46 s on 4 vCPUs (AMD EPYC).", "Together these used 25 vCPU-minutes."]}}